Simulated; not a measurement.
{"formula": "Sr2PdZn3Ga4", "space_group": "P-4m2", "property": "Bader charges", "method": {"name": "r²SCAN, with Bader's analysis of the density", "program": "our DFT code", "known_error": "In our tests on over 100 crystals, our DFT code's and VASP's mean charges of an element differed by 0.01 e in the median, and by about 0.3 e at most, in perchlorates, where our DFT code's match a calculation with all the electrons."}, "notes": ["Sites are numbered by element in the order of the structure's list, and are given only where an element's atoms differ by 0.05 e or more.", "A Bader charge is not an oxidation state: in a salt it's usually smaller, and in an alloy it also counts how the atoms share the space.", "Our own script averages the atoms' charges, and gives any maximum of the density on a bond between two like atoms of a non-metal or metalloid to those atoms.", "Electrons between the atoms, as in an electride, count as an atom's unless the density has a maximum there."], "values": {"mean_charges_e": {"Sr": 1.38, "Pd": -0.84, "Zn": -0.29, "Ga": -0.26}, "charges_of_unlike_sites_e": {"Zn1": -0.14, "Zn2": -0.36, "Ga1": -0.3, "Ga2": -0.3, "Ga3": -0.23}, "mean_basin_volumes_Å3": {"Sr": 19.0, "Pd": 22.9, "Zn": 19.1, "Ga": 20.8}}, "structure": {"cell": {"a": 4.367, "c": 10.578}, "sites": [["Sr", "2g", 0, 0.5, 0.247], ["Pd", "1a", 0, 0, 0], ["Zn", "1b", 0.5, 0.5, 0], ["Zn", "2g", 0, 0.5, 0.6345], ["Ga", "1c", 0.5, 0.5, 0.5], ["Ga", "1d", 0, 0, 0.5], ["Ga", "2g", 0, 0.5, 0.8778]], "relaxed_in": "r²SCAN", "starting_structure": "a calculated one from the Alexandria database"}, "ground_state": {"method": "r²SCAN", "program": "our DFT code", "energy_above_hull_meV_per_atom": 41, "magnetic_order": "none"}, "run_times": {"this_property": ["Our DFT code, r²SCAN single point with Bader charges (10 atoms, 432 k-points): 23 s on 4 vCPUs (AMD EPYC)."]}}